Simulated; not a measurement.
{"fragment": "Ta(CH3OH)(CH3O)3(NH2)", "formula": "TaC4H15NO4", "face": "ε-TaN(10-11)", "about": "Part of a network of reactions for the thermal atomic layer deposition of TaN on itself. The slab was cut from the crystal at rev-vdW-DF2's lattice (a = 5.210, c = 2.913 Å), and is 9.2 Å thick, with its lowest 58% of atoms held and N outermost. In rev-vdW-DF2 it had the lowest surface energy of 12 endings with the film's own formula, of 4 low-index faces that aren't polar, each in its smallest cell. In rev-vdW-DF2's tests of this slab with Cl, CO and an adatom, a finer k-mesh than the energies' moved an energy of adsorption by up to 0.02 eV (0.7%), a wider cell (where the site was the same) by 0.006 eV (0.3%), and more held layers by 0.03 eV (1.1%), where the percentages are of those energies' mean size. Vibrations are taken on a rigid slab, so by the reduced mass the stretch of a bond to one of its N, other than H's, can be a quarter or more too low. The film is taken to be this form of the crystal, though it may grow in another, or be amorphous.", "method": "Plane-wave PAW DFT. rev-vdW-DF2 made the structures and vibrations, from starts that learned potentials proposed, and r²SCAN+rVV10, optB88-vdW and RPBE are single points on those structures. optB88-vdW is close kin to rev-vdW-DF2, so their agreement shows little, and RPBE has no dispersion, so it binds large fragments too weakly. A star marks what is adsorbed. Each fragment is alone in its cell on a clean face, where a film that grows is crowded and rough. Energies are electronic, with no zero-point energy unless they say so. The slab is Ta84N84, with its lowest 98 atoms held, in a cell of 1.96 nm² by 27.5 Å, with a dipole correction. Its k-mesh is 2×2 shifted for structures and 2×2 shifted for energies, which are extrapolated from a Gaussian smearing of 0.2 eV. Each energy had a search for lower electronic states. rev-vdW-DF2's also tested for a magnet, and the other methods have spin only where it found one. Free molecules and solids were relaxed in rev-vdW-DF2 too, in cells and meshes of their own, and each method has one cutoff for them and the slab. Atoms count as bonded within 1.22 times the sum of their covalent radii plus 0.1 Å, and hollows of different stacking aren't told apart. Wavenumbers are with the slab held still, so by the reduced mass the stretch of a bond to one of its atoms is too low, by up to about half where that atom is much the lighter.", "search": "The learned potential PET-MAD relaxed 112 starts, which were made by docking it at random sites. It then tried 96 changes to the lowest. Another learned potential relaxed 144 more starts. DFT relaxed 4 of the proposed structures.", "known_errors": ["Against 9 binding energies of H, O and small molecules on Ru, Rh and Ir, derived from measurements, the mean absolute error was 0.33 eV (29% of the mean size) in rev-vdW-DF2, 0.49 (43%) in r²SCAN+rVV10, 0.33 (29%) in optB88-vdW and 0.29 (25%) in RPBE. In rev-vdW-DF2, all of them were too strong. RPBE's error is mostly that of NH₃ and two alkanes, which it binds too weakly or not at all. In rev-vdW-DF2, 7 differences between them of over 0.2 eV (0.61 on average) were 25% off, and 100% had the right sign. So rev-vdW-DF2 missed our pass mark (0.2 eV and 25%, with differences under 50% off and 85% right in sign). Trends between faces are barely tested. No measured case had a halogen, a precursor or a large ligand, or was on Mo or a compound.", "In all 26 whole reactions that were checked against tabulated enthalpies (of metal halides, carbonyls and RuO₄), all four methods put the way from the gaseous precursor to the film too far uphill, by a mean 1.6 to 1.9 eV a molecule (47% to 57% of the mean size). Their spread doesn't show this error, and how it's shared among the steps is unknown.", "A random 75 early fragments were searched again, about three times as hard and from another seed. In rev-vdW-DF2 that found a state over 0.1 eV lower (3% of a mean formation energy) in 6 of them, by at most 0.8 eV. The larger ones among them had had about 50 to 65 starts on PET-MAD, where later ones have 112."], "first_starts_that_became_something_else_on_PET-MAD": {"Ta(CH3O)3(NH2)* + CH3OH*": 21, "Ta(CH3OH)(CH3O)2(NH2)* + CH3O*": 12, "Ta(CH3O)4(NH2)* + H*": 8, "Ta(CH3OH)(CH3O)3* + NH2*": 5, "others": 5}, "formation_energy_eV": {"reaction": "Ta(solid) + 4 CH4(g) + 4 H2O(g) + NH3(g) → Ta(CH3OH)(CH3O)3(NH2)* + 6 H2(g)", "rev-vdW-DF2": -3.0, "r²SCAN+rVV10": -3.27, "optB88-vdW": -3.59, "RPBE": 0.57, "range": "4.16 eV, 160% of their mean size (0.59 eV without RPBE)", "signs": "differ, but only by RPBE's"}, "in_rev-vdW-DF2": {"bonded": "Ta to 1 N and 4 Ta; O to 1 Ta (×2); N to 1 Ta", "bonds_to_the_slab_Å": {"Ta1–N(s)": [2.19], "Ta1–Ta(s)": [2.91, 3.05, 3.29, 3.4], "O17–Ta(s)": [2.12], "O22–Ta(s)": [2.07], "N23–Ta(s)": [2.17]}, "own_bonds_Å": {"Ta1–O6": 2.21, "C2–O6": 1.45, "Ta1–O12": 1.97, "C8–O12": 1.4, "Ta1–O17": 2.1, "C13–O17": 1.43, "Ta1–O22": 2.18, "C18–O22": 1.44, "Ta1–N23": 2.18}, "bader_charge_e": -0.21, "bader_charges_e": {"Ta1": 2.15, "C2": 0.43, "O6": -1.13, "C8": 0.55, "O12": -1.13, "C13": 0.47, "O17": -1.16, "C18": 0.45, "O22": -1.17, "N23": -1.25}, "work_function_eV": {"clean": 4.27, "with_it": 3.43}, "d_band_centre_of_the_bonded_atoms_when_clean_eV": 0.9, "largest_move_of_a_slab_atom_Å": 0.21, "wavenumbers_cm-1": "50 73 77 92 103 111 124 128 134 139 148 153 161 177 185 198 219 248 253 261 273 295 336 340 372 413 450 458 493 503 627 699 705 782 977 979 990 1082 1101 1125 1128 1130 1135 1138 1143 1149 1354 1395 1404 1408 1421 1424 1434 1438 1440 1442 1447 1455 1457 1497 2877 2913 2926 2929 2941 2943 2993 2996 3015 3016 3043 3066 3102 3356 3450", "poses_and_their_eV_above_it_on_the_structures_mesh": [["Ta to 1 N and 4 Ta; O to 1 Ta (×2); N to 1 Ta", 0.0], ["Ta to 1 N and 4 Ta; O to 1 Ta (×2); N to 1 Ta", 0.02], ["Ta to 1 N and 4 Ta; O to 1 Ta (×2); N to 1 Ta", 0.2]], "structure_Å": "Ta1 0.00 0.00 1.45; C2 0.48 2.96 2.76; H3 0.19 2.47 3.70; H4 -0.39 3.44 2.29; H5 1.28 3.69 2.95; O6 1.00 1.91 1.90; H7 1.33 2.29 1.04; C8 0.17 -0.75 4.55; H9 0.38 -1.81 4.29; H10 1.01 -0.37 5.15; H11 -0.73 -0.74 5.19; O12 -0.02 0.05 3.41; C13 -2.16 -2.12 2.45; H14 -3.24 -2.22 2.25; H15 -2.00 -1.58 3.39; H16 -1.72 -3.13 2.51; O17 -1.57 -1.39 1.36; C18 -2.82 1.18 2.52; H19 -3.33 2.15 2.55; H20 -3.56 0.39 2.30; H21 -2.34 0.98 3.49; O22 -1.82 1.20 1.49; N23 0.99 -1.93 1.63; H24 0.44 -2.71 2.01; H25 1.89 -1.90 2.11; Ta(s) 0.43 0.87 -1.30; Ta(s) -1.94 -1.54 -0.71; Ta(s) -2.14 1.84 -0.45; Ta(s) 1.36 -1.91 -0.51; N(s) 1.76 0.06 0.15"}, "run_times": ["a search for a fragment's poses with the learned potential PET-MAD (193 atoms): 3,057 s on 16 vCPUs (AMD EPYC).", "relaxations with a learned potential, and not DFT (193 atoms): 58 s on one shared H100.", "rev-vdW-DF2 relaxation of a slab, 5 runs (168 to 193 atoms): 202 to 5,245 s each on 16 vCPUs (AMD EPYC, Intel Xeon).", "a run of the DFT code that needed more memory, 2 runs (168 to 193 atoms): 312 to 429 s each on 16 vCPUs (AMD EPYC, Intel Xeon).", "rev-vdW-DF2 single point on a slab, with a search for lower electronic states, 2 runs (168 to 193 atoms): 890 to 1,124 s each on 32 vCPUs (AMD EPYC, Intel Xeon).", "r²SCAN+rVV10 single point on a slab, with a search for lower electronic states, 2 runs (168 to 193 atoms): 602 to 1,000 s each on 16 vCPUs (AMD EPYC, Intel Xeon).", "optB88-vdW single point on a slab, with a search for lower electronic states, 2 runs (168 to 193 atoms): 242 to 496 s each on 16 vCPUs (Intel Xeon).", "RPBE single point on a slab, with a search for lower electronic states, 2 runs (168 to 193 atoms): 181 to 431 s each on 16 vCPUs (AMD EPYC, Intel Xeon).", "rev-vdW-DF2 single point on a slab, with a search for lower electronic states (168 atoms): 192 s on 16 vCPUs (AMD EPYC).", "rev-vdW-DF2 force constants of an adsorbate by finite differences in the DFT code, 5 runs (193 atoms): 3,188 to 4,958 s each on 16 vCPUs (AMD EPYC, Intel Xeon)."]}